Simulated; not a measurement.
{"fragment": "CO", "formula": "CO", "covered_by": "SiCl*, 8 in the cell, or 8.2 a nm²", "face": "CsCl-type RuSi(110)", "about": "Part of a network of reactions for the thermal atomic layer deposition of RuSi on itself. The slab was cut from the crystal at rev-vdW-DF2's lattice (a = 2.931 Å), and is 6.3 Å thick, with its lowest 50% of atoms held and Ru and Si outermost. In rev-vdW-DF2 it had the lowest surface energy of 8 endings of 5 low-index faces that aren't polar, each in its smallest cell, at chemical potentials midway between those of the film's equilibria with its two neighbouring solids. In rev-vdW-DF2's tests of this slab with Cl, CO and an adatom, a finer k-mesh than the energies' moved an energy of adsorption by up to 0.03 eV (1.5%), a wider cell (where the site was the same) by 0.02 eV (1.1%), and more held layers by 0.04 eV (2.2%), where the percentages are of those energies' mean size. The film is taken to be this form of the crystal, though it may grow in another, or be amorphous.", "method": "Plane-wave PAW DFT in our DFT code. rev-vdW-DF2 made the structures and vibrations, from starts that learned potentials proposed, and r²SCAN+rVV10, optB88-vdW and RPBE are single points on those structures. optB88-vdW is close kin to rev-vdW-DF2, so their agreement shows little. RPBE has no dispersion, so it binds large fragments too weakly, to the slab and to each other. A star marks what is adsorbed. Energies are electronic, with no zero-point energy unless they say so. PET-MAD ran with D3 dispersion. The slab is Ru32Si32, with its lowest 32 atoms held, in a cell of 0.97 nm² by 22.5 Å, with a dipole correction. Its k-mesh is 2×2 shifted for structures and 3×3 for energies, which are extrapolated from a Gaussian smearing of 0.2 eV. Each energy had a search for lower electronic states. rev-vdW-DF2's also tested for a magnet, and the other methods have spin only where it found one. In a bond or a structure the slab's atoms are marked (s) and the layer's (l), and z is from the slab's highest atom under the layer alone. Atoms count as bonded within 1.22 times the sum of their covalent radii plus 0.1 Å, and hollows of different stacking aren't told apart. Wavenumbers are with the slab held still, so by the reduced mass the stretch of a bond to one of its atoms is too low, by up to about half where that atom is much the lighter. The layer is held still too, so the stretch of a heavy atom's bond to one of its light atoms can be several times too low. The layer's copies are spectators, and whatever the equation names is added to them. Every structure has that same count, which stay whole on the slab but are arranged anew, and its energy is taken against the layer alone, as its own search arranged it, which needn't be the lowest way. What is added can squeeze the spectators into the rest of a small cell, which can cost more than on a wide face at this coverage. Only a metal atom that is added, bare or in a complex, may bond to spectators, and not if one of its ligands is their like. Any other bond to one counts as another species, and so as another step. Whether such a layer would form, or last at a process's temperature, isn't tested here.", "the_layer_alone_in_rev-vdW-DF2": {"copies_by_their_bonds": {"Si to 2 Ru and 1 Si": 7, "Si to 1 Ru and 1 Si": 1}, "contacts_of_bonding_length_between_copies": {"Si–Si": 4, "Cl–Si": 1}}, "known_errors": ["Against 9 binding energies of H, O and small molecules on Ru, Rh and Ir, derived from measurements, the mean absolute error was 0.33 eV (29% of the mean size) in rev-vdW-DF2, 0.49 (43%) in r²SCAN+rVV10, 0.33 (29%) in optB88-vdW and 0.29 (25%) in RPBE. In rev-vdW-DF2, all of them were too strong. RPBE's error is mostly that of NH₃ and two alkanes, which it binds too weakly or not at all. In rev-vdW-DF2, 7 differences between them of over 0.2 eV (0.61 on average) were 25% off, and 100% had the right sign. So rev-vdW-DF2 missed our pass mark (0.2 eV and 25%, with differences under 50% off and 85% right in sign). Trends between faces are barely tested. No measured case had a halogen, a precursor or a large ligand, or was on Mo or a compound.", "That check is of clean faces. Among spectators only two values were checked, water's binding among O on Ru and CO's barrier to burning among O on Rh (with 0.44 of a layer, against the measured 0.5), and the mean absolute error was 0.18 eV (20% of the mean size) in rev-vdW-DF2, 0.33 (37%) in r²SCAN+rVV10, 0.18 (21%) in optB88-vdW and 0.27 (30%) in RPBE. These are too few for a pass.", "A lower arrangement may exist. A fragment that is no step's reactant has seldom had such a start.", "Of 161 random states and tops on covered faces, a search twice as long from another seed found one lower by over 0.1 eV for 29 (18%), by 1.12 eV at most, and only a higher one for 25. It found one for 1 of the 2 that had none.", "In 14 random cases with no spin in the narrower cells, VASP's r²SCAN+rVV10 gave the saddles' heights over their two ends within 0.008 eV of this program's on average (1.0% of their mean size), and 0.04 eV at worst."], "search": "The learned potential PET-MAD relaxed 64 starts, and then 32 changes to the lowest. Some were set aside, as a spectator broke up (19 starts); a spectator rose out of contact with the slab (5 starts); it bonded to a spectator (3 starts). Another learned potential relaxed the lowest again. DFT relaxed 2 of the proposed structures.", "reaction": "CO(g) → CO*", "its_energy_eV": {"covered": {"rev-vdW-DF2": -0.88, "r²SCAN+rVV10": -0.99, "optB88-vdW": -0.77, "RPBE": -0.09, "range": "0.90 eV, 132% of their mean size (0.22 eV without RPBE)", "signs": "agree"}, "clean": {"rev-vdW-DF2": -1.77, "r²SCAN+rVV10": -1.87, "optB88-vdW": -1.72, "RPBE": -1.4}}, "rise_from_the_clean_face_eV": {"rev-vdW-DF2": 0.89, "r²SCAN+rVV10": 0.89, "optB88-vdW": 0.95, "RPBE": 1.31, "range": "0.42 eV, 42% of their mean size (0.06 eV without RPBE)", "signs": "agree"}, "in_rev-vdW-DF2": {"bonded": "C to 1 Ru", "bonded_on_the_clean_face": "C to 1 Ru", "bonds_to_the_slab_Å": {"C1–Ru(s)": [1.91]}, "own_bonds_Å": {"C1–O2": 1.16}, "bader_charge_e": -0.22, "bader_charges_e": {"C1": 0.88, "O2": -1.1}, "work_function_eV": {"the_layer_alone": 5.38, "with_it": 5.36}, "wavenumbers_cm-1": "140 167 394 427 434 1964", "to_the_nearest_spectators_Å": ["O2–Cl(l) 2.99", "O2–Cl(l) 3.13", "C1–Cl(l) 3.18"], "structure_Å": "C1 0.00 0.00 1.74; O2 -0.12 0.47 2.78; Ru(s) 0.21 -0.50 -0.10; Cl(l) -0.99 -2.24 3.70; Cl(l) -2.17 2.68 3.65; Cl(l) 2.73 -0.45 3.29"}, "doubts": ["Some of these results are doubtful; see the notes after them."], "notes_on_the_results": {"doubts": ["The layer itself may not last. In rev-vdW-DF2 a structure of it in which a copy broke up lay 0.77 eV lower, and was set aside."]}, "run_times": ["a search for a fragment's layers with the learned potential PET-MAD (96 atoms): 2,830 s on 16 vCPUs (AMD EPYC).", "anneals by molecular dynamics, and relaxations with a learned potential, and not DFT (80 atoms): 96 s on one shared H100.", "relaxations with a learned potential, and not DFT, 2 runs (80 to 82 atoms): 2 s each on one shared H100.", "rev-vdW-DF2 relaxation of a slab in our DFT code, 7 runs (80 to 82 atoms): 80 to 259 s each on 16 vCPUs (AMD EPYC, Intel Xeon).", "rev-vdW-DF2 single point on a slab in our DFT code, with a search for lower electronic states, 6 runs (80 to 82 atoms): 27 to 397 s each on 16 vCPUs (AMD EPYC, Intel Xeon).", "a search for a fragment's poses with the learned potential PET-MAD (66 atoms): 169 s on 16 vCPUs (AMD EPYC).", "a search for a fragment's poses among spectators with the learned potential PET-MAD (82 atoms): 325 s on 16 vCPUs (AMD EPYC).", "r²SCAN+rVV10 single point on a slab in our DFT code, with a search for lower electronic states, 3 runs (80 to 82 atoms): 66 to 180 s each on 16 vCPUs (AMD EPYC, Intel Xeon).", "optB88-vdW single point on a slab in our DFT code, with a search for lower electronic states, 3 runs (80 to 82 atoms): 35 to 80 s each on 16 vCPUs (AMD EPYC, Intel Xeon).", "RPBE single point on a slab in our DFT code, with a search for lower electronic states, 3 runs (80 to 82 atoms): 20 to 22 s each on 16 vCPUs (AMD EPYC).", "rev-vdW-DF2 force constants of an adsorbate by finite differences in our DFT code (82 atoms): 266 s on 16 vCPUs (Intel Xeon)."]}